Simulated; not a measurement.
{"material": "amorphous Al₀.₅Sc₀.₅O₀.₉₁N₀.₃₉ on 4H-SiC", "family": "amorphous insulators on GaN and silicon carbide", "design": {"channel": "4H-SiC", "host": "Al", "guest": "Sc", "share": 0.5, "nitrogen": 0.3}, "what": "one periodic stack of amorphous Al₀.₅Sc₀.₅O₀.₉₁N₀.₃₉ and 4H-SiC(0001), with two interfaces", "formula": "Al24Sc24C120H24N22O51Si120", "method": "Quenched from the melt with the learned potential PET-MAD, and partly relaxed in r²SCAN with the channel's inner planes held. The barriers use this stack's line-up, HSE06 edges for the channel, and dielectric-dependent PBE0 edges for the vibrating glass. The channel is two mirrored halves, whose backs are capped with hydrogen and face each other across a gap.", "check_against_measurements": {"summary": "Barriers for holes were compared with 18 photoemission values from three groups, mostly of simple oxides on GaN. A change of insulator within one group's values was 0.63 eV off, against 1.03 eV for predicting no change, but among the metal oxides alone it was hardly better than predicting no change. Barriers for electrons failed the same check (1.6 eV off, no better than no change), and oxynitrides, the interface's own dipole and the other properties are unchecked.", "properties": {"barrier for holes": {"bar": "missed, with an error in a change of 0.63 eV, where 0.5 was allowed and predicting no change gives 1.03", "least_change_taken_as_resolved": "0.65 eV"}}, "failed": {"barrier for electrons": "an error in a change of 1.63 eV, against a bar of 0.50 and 1.60 for predicting no change"}}, "known_limit": "Against 12 measured cases on GaN and SiC, ten of this method's conduction edges were within about 0.8 eV, as often high as low. MgO's was about 3 eV too low, and that of an oxide of Al and Ti 1.5 eV too high. So a change in the barrier for electrons between insulators was no better than predicting none.", "caveats": ["By our own rule, a cell is partly crystallised if its cations' strongest Bragg peak is over half a perfect crystal's. Glassy ones have 0.15 to 0.4 of it, and some lie between.", "The hybrid's gaps of these glasses can miss those of real films by about 2 eV either way. Silica's is 9.9 eV against a measured 8.9 (Afanas'ev and Stesmans, 2000), and MgO's barriers on GaN are 2.3 eV for holes and 0.1 for electrons, against a measured 1.2 and 2.8 (Supardan and colleagues, 2019)."], "against_photoemission": "This very pair wasn't compared. In the check's Al₂O₃ on 4H-SiC, the insulator's conduction edge over the channel's valence edge is 0.82 eV below one group's measured value, and the barrier for holes is 0.71 eV above one group's measured value. In the check's Al₂Hf₂O₇ on 4H-SiC, the insulator's conduction edge over the channel's valence edge is 0.24 eV below one group's measured value, and the barrier for holes is 1.01 eV above one group's measured value. Nitrogen moves the valence edge, and this design may miss by another amount.", "quench_ps": 13.8, "partly_crystallised": false, "strongest_bragg_peak_of_the_cations": 0.19, "barriers_ev": {"electrons": 0.708, "holes": 1.043}, "r2scan_gap_at_one_k_point_ev": 2.859, "largest_force_left_ev_angstrom": 0.069, "structure_from_learned_potential": {"lattice_angstrom": [[9.228, 5.328, 0.0], [-9.228, 5.328, 0.0], [0.0, 0.0, 44.962]], "sites_fractional": [["Si", 0.002, 0.5036, 0.6093], ["Si", 0.1621, 0.8331, 0.6114], ["Si", 0.0051, 0.0056, 0.6092], ["Si", 0.1763, 0.3373, 0.6084], ["Si", 0.3353, 0.6679, 0.609], ["Si", 0.3376, 0.1674, 0.6117], ["Si", 0.5021, 0.5006, 0.6095], ["Si", 0.6728, 0.8361, 0.6095], ["Si", 0.4997, 0.9996, 0.6097], ["Si", 0.6678, 0.3335, 0.6089], ["Si", 0.833, 0.6672, 0.608], ["Si", 0.8378, 0.1685, 0.6103], ["C", 0.167, 0.6692, 0.5957], ["C", 0.332, 0.9986, 0.5967], ["C", 0.1728, 0.1693, 0.5955], ["C", 0.3372, 0.5035, 0.5947], ["C", 0.5045, 0.8358, 0.5961], ["C", 0.5009, 0.3329, 0.5953], ["C", 0.6681, 0.6682, 0.5951], ["C", 0.8366, 0.0032, 0.5956], ["C", 0.6687, 0.1653, 0.5961], ["C", 0.835, 0.501, 0.5953], ["C", 1.0, 0.8351, 0.5957], ["C", 0.0045, 0.3363, 0.5968], ["Si", 0.1665, 0.6673, 0.5537], ["Si", 0.3327, 0.9998, 0.5542], ["Si", 0.1684, 0.1672, 0.5536], ["Si", 0.334, 0.5005, 0.5532], ["Si", 0.5009, 0.8341, 0.5537], ["Si", 0.4995, 0.3327, 0.5537], ["Si", 0.6666, 0.6667, 0.5533], ["Si", 0.8336, 0.0005, 0.5536], ["Si", 0.6666, 0.1658, 0.5537], ["Si", 0.8335, 0.5002, 0.5533], ["Si", 0.0003, 0.8337, 0.5536], ["Si", 0.0009, 0.334, 0.5538], ["C", 0.1667, 0.5, 0.5396], ["C", 0.3333, 0.8333, 0.5396], ["C", 0.1667, 1.0, 0.5396], ["C", 0.3333, 0.3333, 0.5396], ["C", 0.5, 0.6667, 0.5396], ["C", 0.5, 0.1667, 0.5396], ["C", 0.6667, 0.5, 0.5396], ["C", 0.8333, 0.8333, 0.5396], ["C", 0.6667, 1.0, 0.5396], ["C", 0.8333, 0.3333, 0.5396], ["C", 0.0, 0.6667, 0.5396], ["C", 0.0, 0.1667, 0.5396], ["Si", 0.1667, 0.5, 0.4975], ["Si", 0.3333, 0.8333, 0.4975], ["Si", 0.1667, 1.0, 0.4975], ["Si", 0.3333, 0.3333, 0.4975], ["Si", 0.5, 0.6667, 0.4975], ["Si", 0.5, 0.1667, 0.4975], ["Si", 0.6667, 0.5, 0.4975], ["Si", 0.8333, 0.8333, 0.4975], ["Si", 0.6667, 1.0, 0.4975], ["Si", 0.8333, 0.3333, 0.4975], ["Si", 0.0, 0.6667, 0.4975], ["Si", 0.0, 0.1667, 0.4975], ["C", 0.1667, 0.6667, 0.4835], ["C", 0.3333, 0.0, 0.4835], ["C", 0.1667, 0.1667, 0.4835], ["C", 0.3333, 0.5, 0.4835], ["C", 0.5, 0.8333, 0.4835], ["C", 0.5, 0.3333, 0.4835], ["C", 0.6667, 0.6667, 0.4835], ["C", 0.8333, 0.0, 0.4835], ["C", 0.6667, 0.1667, 0.4835], ["C", 0.8333, 0.5, 0.4835], ["C", 0.0, 0.8333, 0.4835], ["C", 0.0, 0.3333, 0.4835], ["Si", 0.1667, 0.6667, 0.4415], ["Si", 0.3333, 0.0, 0.4415], ["Si", 0.1667, 0.1667, 0.4415], ["Si", 0.3333, 0.5, 0.4415], ["Si", 0.5, 0.8333, 0.4415], ["Si", 0.5, 0.3333, 0.4415], ["Si", 0.6667, 0.6667, 0.4415], ["Si", 0.8333, 0.0, 0.4415], ["Si", 0.6667, 0.1667, 0.4415], ["Si", 0.8333, 0.5, 0.4415], ["Si", 0.0, 0.8333, 0.4415], ["Si", 0.0, 0.3333, 0.4415], ["C", 1.0, 0.5, 0.4276], ["C", 0.1667, 0.8333, 0.4276], ["C", 0.0, 0.0, 0.4276], ["C", 0.1667, 0.3333, 0.4276], ["C", 0.3333, 0.6667, 0.4276], ["C", 0.3333, 0.1667, 0.4276], ["C", 0.5, 0.5, 0.4276], ["C", 0.6667, 0.8333, 0.4276], ["C", 0.5, 1.0, 0.4276], ["C", 0.6667, 0.3333, 0.4276], ["C", 0.8333, 0.6667, 0.4276], ["C", 0.8333, 0.1667, 0.4276], ["Si", 1.0, 0.5, 0.3855], ["Si", 0.1667, 0.8333, 0.3855], ["Si", 0.0, 0.0, 0.3855], ["Si", 0.1667, 0.3333, 0.3855], ["Si", 0.3333, 0.6667, 0.3855], ["Si", 0.3333, 0.1667, 0.3855], ["Si", 0.5, 0.5, 0.3855], ["Si", 0.6667, 0.8333, 0.3855], ["Si", 0.5, 1.0, 0.3855], ["Si", 0.6667, 0.3333, 0.3855], ["Si", 0.8333, 0.6667, 0.3855], ["Si", 0.8333, 0.1667, 0.3855], ["C", 0.1667, 0.6667, 0.3715], ["C", 0.3333, 0.0, 0.3715], ["C", 0.1667, 0.1667, 0.3715], ["C", 0.3333, 0.5, 0.3715], ["C", 0.5, 0.8333, 0.3715], ["C", 0.5, 0.3333, 0.3715], ["C", 0.6667, 0.6667, 0.3715], ["C", 0.8333, 0.0, 0.3715], ["C", 0.6667, 0.1667, 0.3715], ["C", 0.8333, 0.5, 0.3715], ["C", 0.0, 0.8333, 0.3715], ["C", 0.0, 0.3333, 0.3715], ["H", 0.1667, 0.6667, 0.3477], ["H", 0.3333, 0.0, 0.3477], ["H", 0.1667, 0.1667, 0.3477], ["H", 0.3333, 0.5, 0.3477], ["H", 0.5, 0.8333, 0.3477], ["H", 0.5, 0.3333, 0.3477], ["H", 0.6667, 0.6667, 0.3477], ["H", 0.8333, 0.0, 0.3477], ["H", 0.6667, 0.1667, 0.3477], ["H", 0.8333, 0.5, 0.3477], ["H", 0.0, 0.8333, 0.3477], ["H", 0.0, 0.3333, 0.3477], ["Si", 0.9991, 0.5023, 0.9978], ["Si", 0.1652, 0.8343, 0.0014], ["Si", 0.0013, 0.9996, 0.9995], ["Si", 0.1602, 0.3316, 0.9975], ["Si", 0.3339, 0.6703, 0.0012], ["Si", 0.3328, 0.1732, 0.9994], ["Si", 0.4966, 0.5018, 0.9987], ["Si", 0.6653, 0.8366, 0.0018], ["Si", 0.495, 0.0024, 0.0008], ["Si", 0.6636, 0.3357, 0.9981], ["Si", 0.8265, 0.6665, 0.9992], ["Si", 0.8308, 0.169, 0.0013], ["C", 0.1648, 0.6668, 0.014], ["C", 0.3296, 0.0027, 0.0143], ["C", 0.1632, 0.1685, 0.0135], ["C", 0.3283, 0.4985, 0.0125], ["C", 0.4996, 0.8368, 0.0146], ["C", 0.501, 0.338, 0.0137], ["C", 0.6628, 0.6682, 0.0141], ["C", 0.8344, 0.0022, 0.014], ["C", 0.664, 0.1693, 0.0135], ["C", 0.8319, 0.5011, 0.0125], ["C", 0.9968, 0.8323, 0.0138], ["C", 0.998, 0.3363, 0.0131], ["Si", 0.1658, 0.6661, 0.0561], ["Si", 0.3325, 0.0006, 0.0561], ["Si", 0.166, 0.1673, 0.0556], ["Si", 0.3321, 0.4988, 0.0554], ["Si", 0.4999, 0.8339, 0.0565], ["Si", 0.5006, 0.3345, 0.0556], ["Si", 0.666, 0.6665, 0.056], ["Si", 0.8341, 0.0005, 0.0562], ["Si", 0.6662, 0.1677, 0.0559], ["Si", 0.8331, 0.5, 0.0553], ["Si", 0.9995, 0.8333, 0.056], ["Si", 0.0002, 0.3343, 0.0556], ["C", 0.1667, 0.5, 0.0699], ["C", 0.3333, 0.8333, 0.0699], ["C", 0.1667, 1.0, 0.0699], ["C", 0.3333, 0.3333, 0.0699], ["C", 0.5, 0.6667, 0.0699], ["C", 0.5, 0.1667, 0.0699], ["C", 0.6667, 0.5, 0.0699], ["C", 0.8333, 0.8333, 0.0699], ["C", 0.6667, 1.0, 0.0699], ["C", 0.8333, 0.3333, 0.0699], ["C", 0.0, 0.6667, 0.0699], ["C", 0.0, 0.1667, 0.0699], ["Si", 0.1667, 0.5, 0.112], ["Si", 0.3333, 0.8333, 0.112], ["Si", 0.1667, 1.0, 0.112], ["Si", 0.3333, 0.3333, 0.112], ["Si", 0.5, 0.6667, 0.112], ["Si", 0.5, 0.1667, 0.112], ["Si", 0.6667, 0.5, 0.112], ["Si", 0.8333, 0.8333, 0.112], ["Si", 0.6667, 1.0, 0.112], ["Si", 0.8333, 0.3333, 0.112], ["Si", 0.0, 0.6667, 0.112], ["Si", 0.0, 0.1667, 0.112], ["C", 0.1667, 0.6667, 0.126], ["C", 0.3333, 0.0, 0.126], ["C", 0.1667, 0.1667, 0.126], ["C", 0.3333, 0.5, 0.126], ["C", 0.5, 0.8333, 0.126], ["C", 0.5, 0.3333, 0.126], ["C", 0.6667, 0.6667, 0.126], ["C", 0.8333, 0.0, 0.126], ["C", 0.6667, 0.1667, 0.126], ["C", 0.8333, 0.5, 0.126], ["C", 0.0, 0.8333, 0.126], ["C", 0.0, 0.3333, 0.126], ["Si", 0.1667, 0.6667, 0.168], ["Si", 0.3333, 0.0, 0.168], ["Si", 0.1667, 0.1667, 0.168], ["Si", 0.3333, 0.5, 0.168], ["Si", 0.5, 0.8333, 0.168], ["Si", 0.5, 0.3333, 0.168], ["Si", 0.6667, 0.6667, 0.168], ["Si", 0.8333, 0.0, 0.168], ["Si", 0.6667, 0.1667, 0.168], ["Si", 0.8333, 0.5, 0.168], ["Si", 0.0, 0.8333, 0.168], ["Si", 0.0, 0.3333, 0.168], ["C", 1.0, 0.5, 0.1819], ["C", 0.1667, 0.8333, 0.1819], ["C", 0.0, 0.0, 0.1819], ["C", 0.1667, 0.3333, 0.1819], ["C", 0.3333, 0.6667, 0.1819], ["C", 0.3333, 0.1667, 0.1819], ["C", 0.5, 0.5, 0.1819], ["C", 0.6667, 0.8333, 0.1819], ["C", 0.5, 1.0, 0.1819], ["C", 0.6667, 0.3333, 0.1819], ["C", 0.8333, 0.6667, 0.1819], ["C", 0.8333, 0.1667, 0.1819], ["Si", 1.0, 0.5, 0.224], ["Si", 0.1667, 0.8333, 0.224], ["Si", 0.0, 0.0, 0.224], ["Si", 0.1667, 0.3333, 0.224], ["Si", 0.3333, 0.6667, 0.224], ["Si", 0.3333, 0.1667, 0.224], ["Si", 0.5, 0.5, 0.224], ["Si", 0.6667, 0.8333, 0.224], ["Si", 0.5, 1.0, 0.224], ["Si", 0.6667, 0.3333, 0.224], ["Si", 0.8333, 0.6667, 0.224], ["Si", 0.8333, 0.1667, 0.224], ["C", 0.1667, 0.6667, 0.238], ["C", 0.3333, 0.0, 0.238], ["C", 0.1667, 0.1667, 0.238], ["C", 0.3333, 0.5, 0.238], ["C", 0.5, 0.8333, 0.238], ["C", 0.5, 0.3333, 0.238], ["C", 0.6667, 0.6667, 0.238], ["C", 0.8333, 0.0, 0.238], ["C", 0.6667, 0.1667, 0.238], ["C", 0.8333, 0.5, 0.238], ["C", 0.0, 0.8333, 0.238], ["C", 0.0, 0.3333, 0.238], ["H", 0.1667, 0.6667, 0.2618], ["H", 0.3333, 0.0, 0.2618], ["H", 0.1667, 0.1667, 0.2618], ["H", 0.3333, 0.5, 0.2618], ["H", 0.5, 0.8333, 0.2618], ["H", 0.5, 0.3333, 0.2618], ["H", 0.6667, 0.6667, 0.2618], ["H", 0.8333, 0.0, 0.2618], ["H", 0.6667, 0.1667, 0.2618], ["H", 0.8333, 0.5, 0.2618], ["H", 0.0, 0.8333, 0.2618], ["H", 0.0, 0.3333, 0.2618], ["O", 0.8555, 0.1731, 0.647], ["Sc", 0.6029, 0.423, 0.8563], ["O", 0.7112, 0.0197, 0.7058], ["Al", 0.0127, 0.5247, 0.7265], ["N", 0.9577, 0.6263, 0.85], ["N", 0.29, 0.7459, 0.9115], ["Sc", 0.8563, 0.0162, 0.6762], ["Al", 0.6434, 0.737, 0.8764], ["N", 0.8996, 0.593, 0.7035], ["Al", 0.5269, 0.1778, 0.6644], ["Sc", 0.8195, 0.7466, 0.7905], ["N", 0.821, 0.6706, 0.9608], ["Al", 0.1348, 0.3115, 0.863], ["Al", 0.296, 0.6561, 0.8776], ["N", 0.0095, 0.5072, 0.9581], ["Sc", 0.4236, 0.2112, 0.7288], ["O", 0.5464, 0.7009, 0.7563], ["Al", 0.8279, 0.0222, 0.8797], ["Sc", 0.6862, 0.8881, 0.7403], ["Sc", 0.0174, 0.03, 0.8349], ["N", 0.3478, 0.1725, 0.651], ["O", 0.3626, 0.2419, 0.7734], ["O", 0.9575, 0.164, 0.8572], ["Al", 0.2979, 0.1512, 0.879], ["O", 0.2907, 0.9545, 0.791], ["Al", 0.2687, 0.8465, 0.7309], ["O", 0.3374, 0.6912, 0.9649], ["N", 0.6987, 0.3028, 0.8309], ["O", 0.6921, 0.8317, 0.6464], ["Sc", 0.829, 0.5034, 0.9349], ["O", 0.7607, 0.0848, 0.7591], ["Sc", 0.1989, 0.8613, 0.8914], ["O", 0.1927, 0.269, 0.8286], ["Al", 0.1671, 0.313, 0.7251], ["O", 0.3465, 0.6244, 0.8062], ["O", 0.8267, 0.6606, 0.6456], ["O", 0.5697, 0.169, 0.7627], ["O", 0.1978, 0.347, 0.6453], ["O", 0.6401, 0.8209, 0.9105], ["O", 0.3045, 0.786, 0.6987], ["O", 0.2927, 0.7847, 0.8501], ["O", 0.8694, 0.0212, 0.8035], ["O", 0.2125, 0.2511, 0.8911], ["O", 0.6651, 0.3354, 0.9608], ["O", 0.7994, 0.5511, 0.7889], ["Sc", 0.3256, 0.4018, 0.7975], ["Sc", 0.4762, 0.1635, 0.9356], ["Al", 0.6963, 0.1616, 0.7305], ["N", 0.3371, 0.3283, 0.705], ["Sc", 0.3317, 0.6552, 0.7637], ["N", 0.1368, 0.4769, 0.874], ["Sc", 0.5929, 0.3537, 0.7869], ["O", 0.9952, 0.5078, 0.6468], ["Al", 0.3217, 0.8194, 0.6624], ["O", 0.0214, 0.8868, 0.8004], ["N", 0.5055, 0.5047, 0.6472], ["O", 0.9289, 0.3018, 0.7983], ["O", 0.5006, 0.519, 0.9627], ["O", 0.5419, 0.943, 0.8093], ["O", 0.5554, 0.0531, 0.9117], ["O", 0.4818, 0.9969, 0.6476], ["Al", 0.3547, 0.3457, 0.6647], ["Al", 0.9819, 0.5064, 0.8771], ["O", 0.6855, 0.0358, 0.8623], ["O", 0.2601, 0.0446, 0.9133], ["Sc", 0.1816, 0.1701, 0.9369], ["O", 0.5211, 0.4502, 0.8162], ["N", 0.5951, 0.2236, 0.7025], ["O", 0.8329, 0.1588, 0.9643], ["O", 0.3356, 0.682, 0.6446], ["Al", 0.1828, 0.6749, 0.946], ["O", 0.6665, 0.3197, 0.6445], ["Sc", 0.1468, 0.0106, 0.6794], ["O", 0.1507, 0.816, 0.9638], ["Sc", 0.1601, 0.842, 0.8255], ["N", 0.847, 0.3718, 0.9025], ["N", 0.3383, 0.1891, 0.9625], ["O", 0.8407, 0.3581, 0.7345], ["Sc", 0.6561, 0.197, 0.8798], ["N", 0.1492, 0.822, 0.6508], ["O", 0.6724, 0.8524, 0.9641], ["Al", 0.4658, 0.9978, 0.7804], ["O", 0.4318, 0.8794, 0.7505], ["O", 0.0355, 0.1854, 0.6943], ["O", 0.9398, 0.8861, 0.6928], ["O", 0.0988, 0.4407, 0.7084], ["N", 0.9952, 0.9869, 0.9598], ["Sc", 0.1743, 0.0427, 0.7678], ["N", 0.4953, 0.253, 0.8829], ["Al", 0.9961, 0.8183, 0.9463], ["Sc", 0.4814, 0.5215, 0.7297], ["Sc", 0.6453, 0.6569, 0.9364], ["O", 0.1428, 0.6697, 0.7486], ["O", 0.074, 0.1709, 0.7553], ["O", 0.4852, 0.0037, 0.9647], ["Sc", 0.8897, 0.461, 0.8143], ["O", 0.474, 0.6999, 0.8609], ["Al", 0.9752, 0.6516, 0.6645], ["N", 0.9937, 0.7325, 0.91], ["O", 0.8977, 0.0982, 0.9149], ["Sc", 0.7513, 0.1195, 0.8219], ["O", 0.8373, 0.8081, 0.7493], ["N", 0.2889, 0.4571, 0.7534], ["Al", 0.9335, 0.1644, 0.7766], ["N", 0.8339, 0.8611, 0.8622], ["O", 0.1387, 0.3168, 0.9603], ["N", 0.1794, 0.9895, 0.855], ["O", 0.6091, 0.4346, 0.7409], ["N", 0.6801, 0.5927, 0.89], ["N", 0.2349, 0.0009, 0.7264], ["Al", 0.8478, 0.7335, 0.7149], ["Sc", 0.9678, 0.3157, 0.9327], ["Al", 0.8361, 0.004, 0.9488], ["O", 0.666, 0.6688, 0.7006], ["Al", 0.7283, 0.4136, 0.7152], ["O", 0.0145, 0.0186, 0.645], ["Sc", 0.0357, 0.3445, 0.6692], ["Al", 0.6615, 0.6615, 0.6614], ["Sc", 0.4947, 0.8703, 0.9326], ["Al", 0.4338, 0.7784, 0.8291], ["Al", 0.8791, 0.7157, 0.8768]]}, "structure_after_r2scan": {"lattice_angstrom": [[9.228, 5.328, 0.0], [-9.228, 5.328, 0.0], [0.0, 0.0, 44.962]], "sites_fractional": [["Si", 0.0012, 0.5012, 0.6093], ["Si", 0.1608, 0.8312, 0.6113], ["Si", 0.0035, 0.0029, 0.6092], ["Si", 0.1748, 0.3353, 0.6084], ["Si", 0.3341, 0.6664, 0.6092], ["Si", 0.3362, 0.165, 0.6116], ["Si", 0.5007, 0.4985, 0.6097], ["Si", 0.6713, 0.8338, 0.6096], ["Si", 0.4981, 0.9972, 0.6097], ["Si", 0.6666, 0.3317, 0.6093], ["Si", 0.8324, 0.6654, 0.608], ["Si", 0.8362, 0.1664, 0.6104], ["C", 0.1661, 0.6672, 0.5956], ["C", 0.3313, 0.9969, 0.5965], ["C", 0.1712, 0.1673, 0.5955], ["C", 0.3361, 0.5019, 0.5949], ["C", 0.5036, 0.834, 0.5962], ["C", 0.5002, 0.3315, 0.5954], ["C", 0.6672, 0.6663, 0.5953], ["C", 0.8353, 0.0012, 0.5957], ["C", 0.6675, 0.1638, 0.5963], ["C", 0.8341, 0.4991, 0.5955], ["C", 0.9987, 0.8333, 0.5956], ["C", 0.0033, 0.3343, 0.5968], ["Si", 0.1663, 0.6669, 0.5537], ["Si", 0.3325, 0.9994, 0.5541], ["Si", 0.1682, 0.1669, 0.5537], ["Si", 0.3338, 0.5003, 0.5533], ["Si", 0.5009, 0.8338, 0.5538], ["Si", 0.4993, 0.3325, 0.5538], ["Si", 0.6665, 0.6664, 0.5534], ["Si", 0.8333, 0.0001, 0.5537], ["Si", 0.6664, 0.1654, 0.5539], ["Si", 0.8333, 0.4998, 0.5534], ["Si", 0.0001, 0.8334, 0.5536], ["Si", 0.0007, 0.3336, 0.5538], ["C", 0.1667, 0.5, 0.5396], ["C", 0.3333, 0.8333, 0.5396], ["C", 0.1667, 1.0, 0.5396], ["C", 0.3333, 0.3333, 0.5396], ["C", 0.5, 0.6667, 0.5396], ["C", 0.5, 0.1667, 0.5396], ["C", 0.6667, 0.5, 0.5396], ["C", 0.8333, 0.8333, 0.5396], ["C", 0.6667, 1.0, 0.5396], ["C", 0.8333, 0.3333, 0.5396], ["C", 0.0, 0.6667, 0.5396], ["C", 0.0, 0.1667, 0.5396], ["Si", 0.1667, 0.5, 0.4975], ["Si", 0.3333, 0.8333, 0.4975], ["Si", 0.1667, 1.0, 0.4975], ["Si", 0.3333, 0.3333, 0.4975], ["Si", 0.5, 0.6667, 0.4975], ["Si", 0.5, 0.1667, 0.4975], ["Si", 0.6667, 0.5, 0.4975], ["Si", 0.8333, 0.8333, 0.4975], ["Si", 0.6667, 1.0, 0.4975], ["Si", 0.8333, 0.3333, 0.4975], ["Si", 0.0, 0.6667, 0.4975], ["Si", 0.0, 0.1667, 0.4975], ["C", 0.1667, 0.6667, 0.4835], ["C", 0.3333, 0.0, 0.4835], ["C", 0.1667, 0.1667, 0.4835], ["C", 0.3333, 0.5, 0.4835], ["C", 0.5, 0.8333, 0.4835], ["C", 0.5, 0.3333, 0.4835], ["C", 0.6667, 0.6667, 0.4835], ["C", 0.8333, 0.0, 0.4835], ["C", 0.6667, 0.1667, 0.4835], ["C", 0.8333, 0.5, 0.4835], ["C", 0.0, 0.8333, 0.4835], ["C", 0.0, 0.3333, 0.4835], ["Si", 0.1667, 0.6667, 0.4415], ["Si", 0.3333, 0.0, 0.4415], ["Si", 0.1667, 0.1667, 0.4415], ["Si", 0.3333, 0.5, 0.4415], ["Si", 0.5, 0.8333, 0.4415], ["Si", 0.5, 0.3333, 0.4415], ["Si", 0.6667, 0.6667, 0.4415], ["Si", 0.8333, 0.0, 0.4415], ["Si", 0.6667, 0.1667, 0.4415], ["Si", 0.8333, 0.5, 0.4415], ["Si", 0.0, 0.8333, 0.4415], ["Si", 0.0, 0.3333, 0.4415], ["C", 1.0, 0.5, 0.4276], ["C", 0.1667, 0.8333, 0.4276], ["C", 0.0, 0.0, 0.4276], ["C", 0.1667, 0.3333, 0.4276], ["C", 0.3333, 0.6667, 0.4276], ["C", 0.3333, 0.1667, 0.4276], ["C", 0.5, 0.5, 0.4276], ["C", 0.6667, 0.8333, 0.4276], ["C", 0.5, 1.0, 0.4276], ["C", 0.6667, 0.3333, 0.4276], ["C", 0.8333, 0.6667, 0.4276], ["C", 0.8333, 0.1667, 0.4276], ["Si", 1.0, 0.5, 0.3855], ["Si", 0.1667, 0.8333, 0.3855], ["Si", 0.0, 0.0, 0.3855], ["Si", 0.1667, 0.3333, 0.3855], ["Si", 0.3333, 0.6667, 0.3855], ["Si", 0.3333, 0.1667, 0.3855], ["Si", 0.5, 0.5, 0.3855], ["Si", 0.6667, 0.8333, 0.3855], ["Si", 0.5, 1.0, 0.3855], ["Si", 0.6667, 0.3333, 0.3855], ["Si", 0.8333, 0.6667, 0.3855], ["Si", 0.8333, 0.1667, 0.3855], ["C", 0.1667, 0.6667, 0.3715], ["C", 0.3333, 0.0, 0.3715], ["C", 0.1667, 0.1667, 0.3715], ["C", 0.3333, 0.5, 0.3715], ["C", 0.5, 0.8333, 0.3715], ["C", 0.5, 0.3333, 0.3715], ["C", 0.6667, 0.6667, 0.3715], ["C", 0.8333, 0.0, 0.3715], ["C", 0.6667, 0.1667, 0.3715], ["C", 0.8333, 0.5, 0.3715], ["C", 0.0, 0.8333, 0.3715], ["C", 0.0, 0.3333, 0.3715], ["H", 0.1667, 0.6667, 0.3477], ["H", 0.3333, 0.0, 0.3477], ["H", 0.1667, 0.1667, 0.3477], ["H", 0.3333, 0.5, 0.3477], ["H", 0.5, 0.8333, 0.3477], ["H", 0.5, 0.3333, 0.3477], ["H", 0.6667, 0.6667, 0.3477], ["H", 0.8333, 0.0, 0.3477], ["H", 0.6667, 0.1667, 0.3477], ["H", 0.8333, 0.5, 0.3477], ["H", 0.0, 0.8333, 0.3477], ["H", 0.0, 0.3333, 0.3477], ["Si", 0.9994, 0.4995, 0.9978], ["Si", 0.1657, 0.8316, 0.0015], ["Si", 0.0027, 0.9978, 0.9995], ["Si", 0.1613, 0.33, 0.9977], ["Si", 0.3341, 0.6683, 0.0012], ["Si", 0.334, 0.1709, 0.9997], ["Si", 0.4964, 0.4998, 0.9991], ["Si", 0.6655, 0.8348, 0.0017], ["Si", 0.4957, 0.0001, 0.0008], ["Si", 0.6638, 0.3333, 0.9984], ["Si", 0.8268, 0.6642, 0.9991], ["Si", 0.8314, 0.1673, 0.0014], ["C", 0.1651, 0.6648, 0.0142], ["C", 0.3302, 0.0002, 0.0143], ["C", 0.1645, 0.1671, 0.0135], ["C", 0.3287, 0.4973, 0.0128], ["C", 0.5, 0.8349, 0.0146], ["C", 0.5014, 0.3364, 0.0139], ["C", 0.6634, 0.6668, 0.014], ["C", 0.8349, 0.0006, 0.014], ["C", 0.6645, 0.1673, 0.0136], ["C", 0.8322, 0.4991, 0.0125], ["C", 0.9976, 0.8305, 0.0139], ["C", 0.9986, 0.3342, 0.0132], ["Si", 0.1657, 0.6656, 0.0561], ["Si", 0.3326, 0.0001, 0.0561], ["Si", 0.1661, 0.1669, 0.0556], ["Si", 0.332, 0.4985, 0.0554], ["Si", 0.5, 0.8336, 0.0564], ["Si", 0.5007, 0.3342, 0.0556], ["Si", 0.666, 0.6662, 0.0559], ["Si", 0.8342, 0.0001, 0.0561], ["Si", 0.6662, 0.1673, 0.0559], ["Si", 0.8331, 0.4996, 0.0552], ["Si", 0.9995, 0.8329, 0.0559], ["Si", 0.0002, 0.334, 0.0556], ["C", 0.1667, 0.5, 0.0699], ["C", 0.3333, 0.8333, 0.0699], ["C", 0.1667, 1.0, 0.0699], ["C", 0.3333, 0.3333, 0.0699], ["C", 0.5, 0.6667, 0.0699], ["C", 0.5, 0.1667, 0.0699], ["C", 0.6667, 0.5, 0.0699], ["C", 0.8333, 0.8333, 0.0699], ["C", 0.6667, 1.0, 0.0699], ["C", 0.8333, 0.3333, 0.0699], ["C", 0.0, 0.6667, 0.0699], ["C", 0.0, 0.1667, 0.0699], ["Si", 0.1667, 0.5, 0.112], ["Si", 0.3333, 0.8333, 0.112], ["Si", 0.1667, 1.0, 0.112], ["Si", 0.3333, 0.3333, 0.112], ["Si", 0.5, 0.6667, 0.112], ["Si", 0.5, 0.1667, 0.112], ["Si", 0.6667, 0.5, 0.112], ["Si", 0.8333, 0.8333, 0.112], ["Si", 0.6667, 1.0, 0.112], ["Si", 0.8333, 0.3333, 0.112], ["Si", 0.0, 0.6667, 0.112], ["Si", 0.0, 0.1667, 0.112], ["C", 0.1667, 0.6667, 0.126], ["C", 0.3333, 0.0, 0.126], ["C", 0.1667, 0.1667, 0.126], ["C", 0.3333, 0.5, 0.126], ["C", 0.5, 0.8333, 0.126], ["C", 0.5, 0.3333, 0.126], ["C", 0.6667, 0.6667, 0.126], ["C", 0.8333, 0.0, 0.126], ["C", 0.6667, 0.1667, 0.126], ["C", 0.8333, 0.5, 0.126], ["C", 0.0, 0.8333, 0.126], ["C", 0.0, 0.3333, 0.126], ["Si", 0.1667, 0.6667, 0.168], ["Si", 0.3333, 0.0, 0.168], ["Si", 0.1667, 0.1667, 0.168], ["Si", 0.3333, 0.5, 0.168], ["Si", 0.5, 0.8333, 0.168], ["Si", 0.5, 0.3333, 0.168], ["Si", 0.6667, 0.6667, 0.168], ["Si", 0.8333, 0.0, 0.168], ["Si", 0.6667, 0.1667, 0.168], ["Si", 0.8333, 0.5, 0.168], ["Si", 0.0, 0.8333, 0.168], ["Si", 0.0, 0.3333, 0.168], ["C", 1.0, 0.5, 0.1819], ["C", 0.1667, 0.8333, 0.1819], ["C", 0.0, 0.0, 0.1819], ["C", 0.1667, 0.3333, 0.1819], ["C", 0.3333, 0.6667, 0.1819], ["C", 0.3333, 0.1667, 0.1819], ["C", 0.5, 0.5, 0.1819], ["C", 0.6667, 0.8333, 0.1819], ["C", 0.5, 1.0, 0.1819], ["C", 0.6667, 0.3333, 0.1819], ["C", 0.8333, 0.6667, 0.1819], ["C", 0.8333, 0.1667, 0.1819], ["Si", 1.0, 0.5, 0.224], ["Si", 0.1667, 0.8333, 0.224], ["Si", 0.0, 0.0, 0.224], ["Si", 0.1667, 0.3333, 0.224], ["Si", 0.3333, 0.6667, 0.224], ["Si", 0.3333, 0.1667, 0.224], ["Si", 0.5, 0.5, 0.224], ["Si", 0.6667, 0.8333, 0.224], ["Si", 0.5, 1.0, 0.224], ["Si", 0.6667, 0.3333, 0.224], ["Si", 0.8333, 0.6667, 0.224], ["Si", 0.8333, 0.1667, 0.224], ["C", 0.1667, 0.6667, 0.238], ["C", 0.3333, 0.0, 0.238], ["C", 0.1667, 0.1667, 0.238], ["C", 0.3333, 0.5, 0.238], ["C", 0.5, 0.8333, 0.238], ["C", 0.5, 0.3333, 0.238], ["C", 0.6667, 0.6667, 0.238], ["C", 0.8333, 0.0, 0.238], ["C", 0.6667, 0.1667, 0.238], ["C", 0.8333, 0.5, 0.238], ["C", 0.0, 0.8333, 0.238], ["C", 0.0, 0.3333, 0.238], ["H", 0.1667, 0.6667, 0.2618], ["H", 0.3333, 0.0, 0.2618], ["H", 0.1667, 0.1667, 0.2618], ["H", 0.3333, 0.5, 0.2618], ["H", 0.5, 0.8333, 0.2618], ["H", 0.5, 0.3333, 0.2618], ["H", 0.6667, 0.6667, 0.2618], ["H", 0.8333, 0.0, 0.2618], ["H", 0.6667, 0.1667, 0.2618], ["H", 0.8333, 0.5, 0.2618], ["H", 0.0, 0.8333, 0.2618], ["H", 0.0, 0.3333, 0.2618], ["O", 0.8539, 0.17, 0.6471], ["Sc", 0.6129, 0.4215, 0.8555], ["O", 0.7116, 0.0132, 0.7065], ["Al", 0.0077, 0.5151, 0.7266], ["N", 0.9509, 0.614, 0.8502], ["N", 0.2883, 0.7378, 0.9116], ["Sc", 0.8529, 0.0106, 0.6756], ["Al", 0.6427, 0.7276, 0.8765], ["N", 0.8981, 0.5846, 0.7033], ["Al", 0.523, 0.1732, 0.6643], ["Sc", 0.8204, 0.7235, 0.7913], ["N", 0.8221, 0.6676, 0.9607], ["Al", 0.1429, 0.3077, 0.8635], ["Al", 0.2976, 0.6488, 0.8777], ["N", 0.0085, 0.5022, 0.9582], ["Sc", 0.419, 0.2041, 0.729], ["O", 0.5387, 0.7012, 0.7523], ["Al", 0.8304, 0.0174, 0.8791], ["Sc", 0.7006, 0.8819, 0.7399], ["Sc", 0.0168, 0.0219, 0.8354], ["N", 0.3452, 0.1689, 0.6509], ["O", 0.3649, 0.2363, 0.7739], ["O", 0.9692, 0.1576, 0.8589], ["Al", 0.3034, 0.1496, 0.8787], ["O", 0.2881, 0.9522, 0.7923], ["Al", 0.2558, 0.8362, 0.7311], ["O", 0.3361, 0.6876, 0.9651], ["N", 0.6986, 0.2939, 0.8305], ["O", 0.6905, 0.8278, 0.6465], ["Sc", 0.8274, 0.4977, 0.935], ["O", 0.7589, 0.0756, 0.76], ["Sc", 0.2043, 0.8604, 0.892], ["O", 0.2036, 0.2677, 0.8294], ["Al", 0.1655, 0.3056, 0.7251], ["O", 0.3477, 0.6151, 0.8052], ["O", 0.8262, 0.6579, 0.6457], ["O", 0.5685, 0.1587, 0.7632], ["O", 0.1953, 0.3431, 0.6454], ["O", 0.6291, 0.8054, 0.9104], ["O", 0.2851, 0.7749, 0.6985], ["O", 0.2898, 0.7722, 0.8498], ["O", 0.8714, 0.0178, 0.8043], ["O", 0.2218, 0.2511, 0.8921], ["O", 0.6657, 0.332, 0.9612], ["O", 0.8076, 0.5348, 0.7873], ["Sc", 0.3328, 0.3997, 0.7974], ["Sc", 0.4788, 0.157, 0.936], ["Al", 0.6926, 0.1508, 0.7309], ["N", 0.3341, 0.3206, 0.7048], ["Sc", 0.328, 0.6469, 0.7624], ["N", 0.1374, 0.4693, 0.8751], ["Sc", 0.5963, 0.3451, 0.7863], ["O", 0.9951, 0.504, 0.6468], ["Al", 0.3169, 0.816, 0.6624], ["O", 0.0176, 0.8747, 0.8016], ["N", 0.5036, 0.5014, 0.6475], ["O", 0.9307, 0.2933, 0.7987], ["O", 0.4991, 0.5142, 0.963], ["O", 0.5348, 0.9317, 0.8089], ["O", 0.5514, 0.0432, 0.9107], ["O", 0.4779, 0.9926, 0.6478], ["Al", 0.3524, 0.3417, 0.6645], ["Al", 0.9833, 0.4993, 0.8773], ["O", 0.6921, 0.0338, 0.861], ["O", 0.2667, 0.0442, 0.9135], ["Sc", 0.1871, 0.1684, 0.9371], ["O", 0.5382, 0.458, 0.815], ["N", 0.5898, 0.2132, 0.7028], ["O", 0.8356, 0.1578, 0.9645], ["O", 0.3337, 0.6805, 0.6448], ["Al", 0.1814, 0.6697, 0.946], ["O", 0.6631, 0.3165, 0.6449], ["Sc", 0.1419, 0.0092, 0.6793], ["O", 0.1502, 0.8112, 0.964], ["Sc", 0.1597, 0.835, 0.826], ["N", 0.8474, 0.3667, 0.9028], ["N", 0.3414, 0.1837, 0.9628], ["O", 0.836, 0.3477, 0.7341], ["Sc", 0.6573, 0.1897, 0.8794], ["N", 0.1462, 0.8199, 0.6505], ["O", 0.6742, 0.8503, 0.9641], ["Al", 0.458, 0.9874, 0.7801], ["O", 0.416, 0.8702, 0.7505], ["O", 0.0352, 0.1791, 0.6939], ["O", 0.9351, 0.8831, 0.6943], ["O", 0.0964, 0.432, 0.7092], ["N", 0.9974, 0.9848, 0.96], ["Sc", 0.173, 0.0377, 0.7689], ["N", 0.501, 0.25, 0.8819], ["Al", 0.9967, 0.8153, 0.9463], ["Sc", 0.4817, 0.5165, 0.7284], ["Sc", 0.6436, 0.651, 0.9366], ["O", 0.1336, 0.6589, 0.7494], ["O", 0.0723, 0.1635, 0.7552], ["O", 0.4878, 0.0006, 0.9647], ["Sc", 0.8937, 0.4504, 0.8144], ["O", 0.4739, 0.6907, 0.8603], ["Al", 0.9755, 0.6474, 0.6644], ["N", 0.9981, 0.7335, 0.9102], ["O", 0.8906, 0.09, 0.915], ["Sc", 0.7417, 0.1093, 0.8195], ["O", 0.8325, 0.7869, 0.7504], ["N", 0.2905, 0.4479, 0.7535], ["Al", 0.9336, 0.1569, 0.7768], ["N", 0.8341, 0.8539, 0.8631], ["O", 0.1408, 0.3131, 0.9607], ["N", 0.1815, 0.9836, 0.8557], ["O", 0.607, 0.4268, 0.7406], ["N", 0.6831, 0.5859, 0.8911], ["N", 0.2277, 0.9949, 0.7275], ["Al", 0.847, 0.7243, 0.7147], ["Sc", 0.9704, 0.312, 0.9321], ["Al", 0.8386, 0.0029, 0.9494], ["O", 0.6671, 0.6626, 0.7002], ["Al", 0.7248, 0.4038, 0.7147], ["O", 0.0114, 0.013, 0.6451], ["Sc", 0.0331, 0.3395, 0.6694], ["Al", 0.6613, 0.6574, 0.6611], ["Sc", 0.4939, 0.8634, 0.9325], ["Al", 0.4305, 0.7665, 0.8284], ["Al", 0.8798, 0.7092, 0.8774]]}, "definitions": "The barrier for holes is the channel's valence edge less the insulator's, and that for electrons is the insulator's conduction edge less the channel's. By our own rule, the glass's valence edge passes over one filled level for every 20 anions, which in oxides usually puts it 0.2 to 0.7 eV under the highest, and with nitrogen can put it further. Its conduction edge passes over up to as many empty levels that are spread over fewer than ten atoms.", "run_times": ["r²SCAN and HSE06 on the channel's crystal (8 atoms): 8 s on 16 vCPUs (Intel Xeon).", "melt, quench and vibrations of the glass with PET-MAD, 6 runs (120 atoms): 1,239 to 2,184 s each on 4 vCPUs (AMD EPYC, Intel Xeon).", "r²SCAN relaxation of the glass in the DFT code, 6 runs (120 atoms): 134 to 387 s each on 16 vCPUs (AMD EPYC).", "levels of the glass in the DFT code, once with HSE06 and twice with dielectric-dependent PBE0, 6 runs (120 atoms): 192 to 407 s each on 16 vCPUs (AMD EPYC).", "melt and quench of the insulator on the channel with PET-MAD, 10 runs (289 atoms): 749 to 1,303 s each on 16 vCPUs (AMD EPYC, Intel Xeon).", "r²SCAN relaxation of the stack in the DFT code, 10 runs (385 atoms): 165 to 836 s each on 16 vCPUs (AMD EPYC, Intel Xeon)."]}